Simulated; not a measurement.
{"formula": "Ba2ZnMoO6", "space_group": "Fm-3m", "property": "surface energy and band edges", "of": {"face": "(1 1 0)", "termination": "2 O, with Ba2ZnMoO2 at 1.36 Å beneath it as cut"}, "method": {"name": "r²SCAN on a slab, with HSE06 for the band edges that are marked so", "program": "dft", "known_error": "In our tests on ten faces, ionisation energies were on average 0.4 eV off in HSE06 and 0.8 in r²SCAN, and up to 1.1 and 1.7 too low (MgO), and seven faces' affinities 0.3 and 0.4 eV off on average, and up to 0.9 and 1.2; the surface energy is untested."}, "notes": ["The band edges are the crystal's own, and leave out the face's states in the gap.", "The cut parts a slightly buckled plane of atoms, and a face that ends in the whole plane can have very different values.", "The cut breaks 25.8 Ba–O (2.87 Å) and 8.6 Zn–O (2.13 Å) bonds per nm², for the two new faces together.", "The slab is bare and stoichiometric. A learned potential (PET-OMat) chose its cut and starting positions, from which r²SCAN relaxed it, with its middle held. A reconstruction may have been missed.", "The remaining notes are on the crystal's structure and ground state.", "The gap in r²SCAN is typically 20 to 30% too narrow, by our tests."], "values": {"surface_energy_J_per_m2": 0.91, "ionisation_energy_eV": 6.2, "electron_affinity_eV": 3.62, "ionisation_energy_hse06_eV": 6.97, "electron_affinity_hse06_eV": 3.35, "gap_at_face_eV": 2.07, "filled_surface_states_above_valence_top_eV": 0.5, "tensile_surface_stress_averaged_over_directions_N_per_m": 0.6, "outer_atoms_move_out_from_slab_middle_A": {"O": -0.09}}, "structure": {"cell": {"a": 8.111}, "sites": [["Ba", "8c", 0.25, 0.25, 0.25], ["Zn", "4a", 0, 0, 0], ["Mo", "4b", 0.5, 0.5, 0.5], ["O", "24e", 0.2626, 0, 0]], "relaxed_in": "r²SCAN", "starting_structure": "a calculated one from the Materials Cloud three-dimensional crystals database, as copied in the data set Massive Atomic Diversity", "slab": {"atoms": 60, "thickness_A": 17.2, "surface_cell": {"a": 5.74, "b": 8.11, "gamma": 90.0}}}, "ground_state": {"method": "r²SCAN", "program": "dft", "energy_above_hull_meV_per_atom": 0, "magnetic_order": "none"}, "run_times": {"this_property": ["The learned potential PET-OMat, first guess at the structure, which DFT may not use (10 atoms): 7 s on 4 vCPUs (AMD EPYC).", "The learned potential PET-OMat, screening and relaxations of candidate slabs, 3 runs (at most 128 atoms): from 60 s (1 face) to 6.8 min (7 faces) on 16 vCPUs, summing to 9.1 min.", "r²SCAN relaxation in a fixed cell, 8 runs (cell with vacuum): from 13 s (30 atoms, 9 k-points, 5 steps) to 67 s (100 atoms, 6 k-points, 8 steps) on 16 vCPUs (AMD EPYC), summing to 4.8 min.", "r²SCAN single point, 11 runs: from 8 s (10 atoms, 108 k-points) to 52 s (60 atoms, 4 k-points, cell with vacuum) on 4 vCPUs (AMD EPYC), summing to 4.9 min.", "r²SCAN single point, 6 runs (cell with vacuum): from 16 s (60 atoms, 6 k-points) to 45 s (100 atoms, 12 k-points) on 16 vCPUs (AMD EPYC), summing to 2.9 min.", "r²SCAN single point with band energies, 4 runs (cell with vacuum): from 34 s (50 atoms, 16 k-points, bands at 17 k-points) to 2.1 min (100 atoms, 12 k-points, bands at 18 k-points) on 16 vCPUs (AMD EPYC), summing to 4.9 min.", "r²SCAN single point with band energies (10 atoms, 4×4×4 k-mesh, bands at 1 k-point): 5 s on 4 vCPUs (AMD EPYC).", "HSE06 single point with band energies (10 atoms, 4×4×4 k-mesh, bands at 2 k-points): 12 s on 16 vCPUs (Intel Xeon).", "HSE06 single point, 4 runs (cell with vacuum): from 1.9 min (30 atoms, 9 k-points) to 20 min (60 atoms, 6 k-points) on 16 vCPUs (AMD EPYC), summing to 44 min.", "Together these used 18 vCPU-hours.", "These runs were for 4 cuts of its faces together."]}}